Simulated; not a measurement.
{"formula": "Ca2PdGe3", "space_group": "P6/mmm", "property": "pair of antisites", "of": {"defect": "Ge and Pd on each other's sites", "charge": 0}, "method": {"name": "r²SCAN supercell, relaxed in a fixed cell", "program": "dft", "known_error": "It wasn't checked against measurement; in our tests larger cells changed it by up to 0.52 eV, and may change it by more where the two atoms aren't neighbours or leave their sites."}, "notes": ["Two nearby atoms of unlike elements, from among Ca, Ge and Pd, were exchanged in a supercell of 48 atoms that repeats every 9.5 Å, and all atoms were relaxed in the fixed cell.", "An element's sites are numbered in the order in which the structure lists them."], "structure": {"cell": {"a": 8.489, "c": 4.2}, "sites": [["Ca", "1a", 0, 0, 0], ["Ca", "3f", 0.5, 0, 0], ["Pd", "2d", "1/3", "2/3", 0.5], ["Ge", "6m", 0.1665, 0.333, 0.5]], "relaxed_in": "r²SCAN", "starting_structure": "a calculated one from the Open Quantum Materials Database"}, "values": {"energy_to_exchange_two_nearby_atoms_eV": 0.95}, "ground_state": {"method": "r²SCAN", "program": "dft", "energy_above_hull_meV_per_atom": 0, "magnetic_order": "none"}, "notes_on_the_results": {"notes": ["The cheapest pair that stays exchanged is Ge–Pd (2.45 Å), whose exchange takes 0.95 eV.", "The mean distance to the atoms that were nearest to each site goes from 2.45 to 2.43 Å with Pd on Ge's site (3 Ge) and from 2.45 to 2.47 Å with Ge on Pd's site (1 Pd and 2 Ge).", "A learned potential (PET-OMat) gave DFT its first guesses, and found no other low minimum by pushing the atoms around this pair, leaving aside any in which it goes back. Also relaxed: Ca2–Pd (6.76 Å), 3.41 eV higher; another Ca2–Pd (6.76 Å), 3.41 eV higher; Ca2–Ge (5.33 Å), 3.87 eV higher; Ca1–Ge (6.76 Å), 4.60 eV higher; another Ca1–Ge (6.76 Å), 4.60 eV higher. Part of that comparison is only on the relaxation's coarser k-points. Ca2–Pd (3.23 Å), Ca2–Ge (3.23 Å) and Ca1–Ge (3.23 Å) don't count, since on relaxing one of the two atoms goes back to its own site. A further pair was relaxed only with that potential, which puts Ca1–Pd (5.33 Å) higher, though it can misrank them."]}, "run_times": {"this_property": ["The learned potential PET-OMat, relaxations of a supercell with an antisite pair, 2 runs (48 atoms, 5 defect positions): 39 to 52 s each on 16 vCPUs (AMD EPYC).", "r²SCAN relaxation in a fixed cell, 11 runs (48 atoms, 18 k-points): from 45 s (5 steps) to 3.6 min (7 steps) on 16 vCPUs, summing to 21 min.", "r²SCAN single point, 21 runs (48 atoms): from 48 s (18 k-points, spin-polarised) to 7.8 min (128 k-points) on 16 vCPUs, summing to 55 min.", "r²SCAN single point, 2 runs (12 atoms): 25 s (72 k-points) and 74 s (512 k-points) on 4 vCPUs (Intel Xeon).", "Together these used 21 vCPU-hours.", "Its runs, timed or not, include those on the perfect crystal."]}}